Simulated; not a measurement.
{"formula": "CaMg3In2", "space_group": "C2/m", "property": "optical response and colour of a metal", "method": {"name": "r²SCAN", "program": "dft", "known_error": "In our tests on 21 metals, its reflectance near 633 nm missed the measured one by 4 percentage points in the median, but by 19 to 28 in copper, TiN and AuAl₂, and in an earlier test by 38 in VN."}, "notes": ["The spectrum is that of independent particles, without local fields or spin–orbit coupling. The free electrons' damping isn't calculated, but taken as 0.1 eV. The transitions between bands are smeared by 0.1 eV, and their lifetimes, which would smooth peaks and dips, are left out.", "A reflectance is a flat surface's at normal incidence, and the colour is that of its mirror reflection in daylight. They and ε are means over polarisations. The film is free-standing and has that mean ε, and the sunlight is AM1.5G. The sphere is far smaller than the wavelength, and a value for a range is a mean over photon energy.", "The lowest plasmon is taken as the first energy at which ε₁ rises through zero with an ε₂ under 2, or under 5 if that zero is sharp. The strongest peak of energy loss can lie far higher. Over 8 eV ε₁ often grazes zero, so the plasmon can be many eV wide, and another zero could have counted. Its energy hasn't been tested against measurement."], "values": {"unscreened_plasma_energy_of_free_electrons_eV": 3.85, "least_unscreened_plasma_energy_over_polarisations_eV": 3.53, "polarisation_of_plasmon_and_onset": "in the direction in which the crystal conducts best", "lowest_plasmon_eV": 11.11, "interband_onset_eV": null, "reflectance_percent": {"450 nm": 71, "550 nm": 71, "633 nm": 70, "650 nm": 69}, "permittivity_at_633_nm": {"ε1": -14, "ε2": 29}, "interband_ε2": {"0.5 eV": 81, "0.75 eV": 58, "1 eV": 42, "1.25 eV": 37, "1.5 eV": 38, "2 eV": 28, "3 eV": 11, "5 eV": 2.2}, "plasmonic_quality_−ε1/ε2_at_633_nm": 0.48, "colour_CIELAB": {"L*": 87, "a*": -1, "b*": 0, "C*": 1}, "sunlight_absorbed_by_an_opaque_piece_percent": 31, "daylight_through_a_10_nm_film_percent": 16, "width_of_hyperbolic_range_eV": 0.0, "absorption_of_a_small_sphere_in_water_um2_per_um3": {"400 to 700 nm": 11, "700 to 1350 nm": 3.4}, "mean_interband_ε2_from_800_to_2500_nm": 49}, "structure": {"cell": {"a": 15.191, "b": 4.855, "c": 9.283, "beta": 118.25}, "sites": [["Ca", "4i", 0.1389, 0, 0.0219], ["Mg", "4i", 0.0557, 0, 0.3824], ["Mg", "4i", 0.2913, 0, 0.4716], ["Mg", "4i", 0.4116, 0, 0.3072], ["In", "4i", 0.218, 0, 0.7331], ["In", "4i", 0.4508, 0, 0.8239]], "relaxed_in": "r²SCAN", "starting_structure": "a calculated one from the Alexandria database"}, "ground_state": {"method": "r²SCAN", "program": "dft", "energy_above_hull_meV_per_atom": 39, "magnetic_order": "none"}, "notes_on_the_results": {"notes": ["The free electrons' plasma energy is 3.85 eV (4.1 at 12° from a, 3.9 along b and 3.5 at 16° from c). The plasmon is given for light polarised in the direction in which the crystal conducts best. With the transitions between bands, the lowest plasmon lies at 11.11 eV, where that polarisation's ε₁ rises through zero and ε₂, with the free electrons' part, is 0.13.", "For light polarised in the direction in which the crystal conducts best, the ε₂ of the transitions between bands is already over 1 at 0.3 eV, the lowest energy that is looked at, so no onset is given. A clear window, in which it stays under 1 just above the plasmon, is looked for only where the plasmon lies under 5 eV.", "At 633 nm, depending on the polarisation, the reflectance runs from 67 to 74%, a contrast of 8 points by the unrounded values.", "The absorption of a small sphere of it in water has no strong, clear peak between 0.5 and 5 eV, but rises to 195 μm² per μm³ by 5 eV. The sphere's plasmon needs ε₁ near −3.5 and a small ε₂.", "From 0.69 eV to 1.63 eV, ε₁ is negative for one polarisation and positive for another. But to count as hyperbolic it has to be larger in size than ε₂ in both, and no such range is 0.05 eV wide. Within that stretch it comes nearest at 1.20 eV, where ε is −28 + 46i at 13° from a and 13 + 28i along b.", "The remaining notes are on the crystal's structure and ground state.", "Another structure of this formula, one from Alexandria in space group C2/m too but with its atoms arranged differently, lies 8 meV per atom below the crystal."]}, "run_times": {"this_property": ["r²SCAN single point with independent-particle optics (12 atoms, 200 k-points, 100-point k-mesh for the optics, 161 bands, k·p interpolation between the k-points): 44 s on 16 vCPUs (AMD EPYC)."]}}